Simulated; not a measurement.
{"title": "On LiF(100), AlCl₂(CH₃) hands one Cl to one Li atom, and leaves with one of the surface's halogen atoms", "sort": "barrier of a ligand exchange", "process": "A model of a step in thermal atomic layer etching. Materials and reagents are varied systematically, so this pair needn't be a known or workable etch.", "equation": "F* + AlCl₂(CH₃) → Cl* + AlFCl(CH₃)", "notation": "A star marks what is bound to the surface. Each gas is the one written molecule, though some would condense or form dimers, as those of Al and Ga do strongly.", "surface": "LiF(100). The reacting atom is one of the top Li atoms, chosen for its low coordination. It starts with 5 F as neighbours, of which no F is terminal. Only paths that hand the ligand to that atom were searched.", "series": [{"series": "On fluorides and fluorinated surfaces, AlCl₂(CH₃) hands one Cl to a metal atom, and leaves with one of the surface's halogen atoms", "what_changes": "the surface", "here": "LiF(100)"}, {"series": "On LiF(100), a reagent hands one Cl to one Li atom, and leaves with one of the surface's halogen atoms", "what_changes": "the reagent", "here": "AlCl₂(CH₃)"}, {"series": "On LiF(100), a compound of Al hands one Cl to one Li atom, and leaves with one of the surface's halogen atoms", "what_changes": "the ligands that stay", "here": "AlCl₂(CH₃)"}], "method": {"slab": "The slab was cut from the crystal, at r²SCAN+rVV10's lattice, as a stoichiometric and nonpolar one whose ending the learned potential PET-MAD chose. Both its sides were relaxed in r²SCAN+rVV10 before its lowest atoms were held. For this record DFT relaxed all but the 60 held atoms of the slab's 150 (Li₇₅F₇₅), in a periodic cell of 11.58 by 11.58 Å at 118° (1.18 nm²) that is 25 Å high.", "dft": "Plane-wave PAW DFT, with a cutoff of 570 eV (around which the plane waves fade out), the Γ point alone, Gaussian smearing of 0.02 eV and a dipole correction. Each gas is one molecule in a box, at the same cutoff. Structures were converged on r²SCAN+rVV10's own forces, to 0.03 eV/Å unless a doubt says otherwise, by our optimiser, in which a learned potential only chooses the next point. Each energy is then a single point with a search for lower electronic states, magnetic ones included. The values in HSE06-D3(BJ), rev-vdW-DF2, RPBE and ωB97M-V are such single points on r²SCAN+rVV10's structures, and not those methods' own minima or saddles. RPBE has no dispersion term, so can put a state that dispersion binds, as it does a large adsorbed molecule, far too high.", "search": "Paths were searched with the potential PET-MAD (PET-MAD-S 1.6, learned from r²SCAN without spin), with D3(BJ) added. From 32 choices of reacting atoms it relaxed 263 poses with the bonds half made, tried to climb from 48 of them to saddles, and drove the bonds from 20 other starts, and found 28 paths, repeats included. The choices were of these sorts: Al goes to a bridging F of the same Li atom; Al goes to a bridging F that isn't bonded to that Li atom. 2 of the lowest paths were then tried in DFT. The record gives one that runs downhill from the gas if there is one, and otherwise the lowest, preferring those without side reactions. Each saddle has a negative curvature in DFT, and was followed down on both sides. A lower path, or another reaction altogether, may exist. Any barrier between the gas and the path's start wasn't searched for in DFT. Where a path's products lie above its saddle, it was ranked mostly by their energy in the potential. The potential also searched for deeper bound states, from about 30 starts in which the ligand had already passed. In r²SCAN+rVV10, none had a rise to the products over 0.1 eV above the path's largest.", "zero_point_terms": "They are harmonic, from the vibrations of 8 atoms at and around the reacting bonds, with all the others held. None is given for a value whose free molecule isn't wholly among those atoms.", "warnings": "The optimiser's points go through the program's interface for dynamics, which can warn of a trajectory's energy whenever the search jumps to an unrelated structure. A real change of electronic state at a given structure shows against its single point, and is then listed as a doubt."}, "known_errors": ["This sort missed our check against the temperatures at which chlorosilanes begin to exchange Cl for F on fluoride powders, which tests only an order. Over 14 cases, the path's highest point over the free reagent in r²SCAN+rVV10 put 16 of 22 like pairs (73%) in the measured order, where the mark was 75% and chance gives 50%. No other reagent or sort of surface was tested. Si(CH₃)₄, which doesn't react, lay above SiCl₄ on 5 of the 5 fluorides that have both values, where the mark was 5 of 6. No single step's measured barrier was found.", "A search with twice the effort and another seed led DFT to a highest saddle or a product over 0.1 eV lower in 8 of 28 repeated cases (by up to 1.19 eV), and to another sort of outcome in 3. On bare oxides alone, it found a lower one in 4 of 7. A finer k-mesh changed 14 cases' energies by 0.003 eV on average (0.4% of their mean size), and by at most 0.01.", "Molecules and crystals passed our check of the changes between like cases, against measured or tabulated enthalpies, which include the vibrations that these energies lack. r²SCAN+rVV10's mean errors, with their shares of the enthalpies' mean size, were 0.17 eV (5%) for 19 sublimations of halides, 0.10 eV (9%) for 13 gaseous dimers and adducts, 0.31 eV (33%) for 9 gas reactions that each exchange two to four F for Cl (half of it from InF₃ alone) and 0.33 eV (35%) for 4 reactions that form gaseous acetylacetonates. In the first two groups its values mostly lie above the enthalpies. On r²SCAN+rVV10's structures the four shares were 4, 8, 50 and 52% in HSE06-D3(BJ); 11, 10, 39 and 46% in rev-vdW-DF2; 43, 42, 41 and 53% in RPBE; 4, 5, 35 and 24% in ωB97M-V.", "Energies are electronic ones, extrapolated to no smearing, with no zero-point, thermal or entropy terms and no spin–orbit coupling. They hold for this slab and coverage, and the slab's size wasn't varied for this case."], "doubts": ["Some of these results are doubtful; see the notes after them."], "reacting_bonds": {"site_and_mechanism": "Al goes to a bridging F of the same Li atom", "bonds_to_form": ["Cl152–Li52", "Al151–F124"], "bonds_to_break": ["Al151–Cl152"], "bonds_free_to_break_or_stay": ["F124–Li46", "F124–Li51", "F124–Li52", "F124–Li53", "F124–Li74"]}, "outcome": "One saddle was found on the path. The step's largest rise is from the path's start to the products apart.", "values": [{"quantity": "barrier", "definition": "The energy of the saddle less that of the path's start.", "eV": {"r²SCAN+rVV10": 0.97, "HSE06-D3(BJ)": 0.92, "rev-vdW-DF2": 0.95, "RPBE": 1.05, "ωB97M-V": 0.94}, "agreement": "The slab's 4 methods with dispersion span 0.05 eV, or 5% of r²SCAN+rVV10's value.", "zero_point_term_to_add_eV": {"r²SCAN+rVV10": 0.02}}, {"quantity": "saddle's energy from the gas", "definition": "The energy of the saddle less that of the reactants apart. It's negative where the saddle lies below the gas's level.", "eV": {"r²SCAN+rVV10": -0.7, "HSE06-D3(BJ)": -0.98, "rev-vdW-DF2": -0.45, "RPBE": 0.32, "ωB97M-V": -0.67}, "agreement": "The slab's 4 methods with dispersion agree on the sign, and span 0.53 eV, or 76% of r²SCAN+rVV10's value. RPBE, without dispersion, has the opposite sign to r²SCAN+rVV10."}, {"quantity": "reverse barrier", "definition": "The energy of the saddle less that of the path's end.", "eV": {"r²SCAN+rVV10": 0.94, "HSE06-D3(BJ)": 0.93, "rev-vdW-DF2": 0.82, "RPBE": 0.77, "ωB97M-V": 0.92}, "agreement": "The slab's 4 methods with dispersion span 0.12 eV, or 13% of r²SCAN+rVV10's value.", "zero_point_term_to_add_eV": {"r²SCAN+rVV10": 0.0}}, {"quantity": "largest rise", "definition": "Each method's own largest rise from one state to a later one, between the reactants and the products, among the states that it calculated. In r²SCAN+rVV10 it's from the path's start to the products apart.", "eV": {"r²SCAN+rVV10": 1.72, "HSE06-D3(BJ)": 1.83, "rev-vdW-DF2": 1.51, "RPBE": 1.05, "ωB97M-V": 1.62}, "agreement": "The slab's 4 methods with dispersion span 0.32 eV, or 19% of r²SCAN+rVV10's value."}, {"quantity": "adsorption energy", "definition": "The energy of the path's start less that of the reactants apart. It's negative where the gas binds. That state is a chemically bound adduct, with Al151–F124 formed. Only places near the reacting sites were searched.", "eV": {"r²SCAN+rVV10": -1.67, "HSE06-D3(BJ)": -1.89, "rev-vdW-DF2": -1.41, "RPBE": -0.73, "ωB97M-V": -1.61}, "agreement": "The slab's 4 methods with dispersion agree on the sign, and span 0.48 eV, or 29% of r²SCAN+rVV10's value. RPBE, without dispersion, has the same sign as r²SCAN+rVV10."}, {"quantity": "reaction energy", "definition": "The energy of the products apart less that of the reactants apart. It's negative where the step releases energy. The surface after was relaxed from this path's end, and may not be in its lowest form.", "eV": {"r²SCAN+rVV10": 0.05, "HSE06-D3(BJ)": -0.07, "rev-vdW-DF2": 0.1, "RPBE": 0.22, "ωB97M-V": 0.02}, "agreement": "The slab's 4 methods with dispersion disagree on the sign, and span 0.17 eV. RPBE, without dispersion, has the same sign as r²SCAN+rVV10."}, {"quantity": "reaction energy before anything leaves", "definition": "The energy of the path's end less that of the reactants apart.", "eV": {"r²SCAN+rVV10": -1.64, "HSE06-D3(BJ)": -1.9, "rev-vdW-DF2": -1.27, "RPBE": -0.45, "ωB97M-V": -1.59}, "agreement": "The slab's 4 methods with dispersion agree on the sign, and span 0.63 eV, or 38% of r²SCAN+rVV10's value. RPBE, without dispersion, has the same sign as r²SCAN+rVV10."}, {"quantity": "desorption energy of what leaves", "definition": "The energy of the products apart less that of the path's end. It includes the surface's relaxation afterwards, and no barrier to it was searched for.", "eV": {"r²SCAN+rVV10": 1.69, "HSE06-D3(BJ)": 1.83, "rev-vdW-DF2": 1.37, "RPBE": 0.67, "ωB97M-V": 1.61}, "agreement": "The slab's 4 methods with dispersion agree on the sign, and span 0.46 eV, or 27% of r²SCAN+rVV10's value. RPBE, without dispersion, has the same sign as r²SCAN+rVV10."}], "notes": ["The potential also found a route to the products apart with no saddle, whose top it puts at -0.1 eV, so the gas may be able to leave without crossing this one.", "The bond Al151–F124 is already made at the path's start, so the reagent is chemically bound there, and any barrier to that bond's forming is unknown.", "No rate is given, since the barrier or the vibrations that were calculated don't support one."], "states": {"about": "All of these are r²SCAN+rVV10's, unless a key names another method. An atom's number is its place in the cell, and a bonded neighbour is any atom within about 1.3 times the sum of the covalent radii, which at a saddle can be a mere contact. Energies count from the surface before the step, with any arriving gas far away. An imaginary wavenumber is from DFT's curvature along a direction that the optimiser's model gave, so its size is a lower limit. A slab's gap and edges are those of the whole thin slab at its k-points, surface states and underside included, so they aren't the material's own. Where a molecule has no bound empty level, its LUMO is a state of its box. The dipole is the whole cell's, and is positive where its positive end is on top.", "in_order": [{"state": "the surface before the step", "is": "a minimum", "lengths_Å": {"F124–Li46": 1.98, "F124–Li51": 2.0, "F124–Li52": 1.99, "F124–Li53": 1.99, "F124–Li74": 1.99}, "bonded_neighbours_Å": {"Li46": "F107 1.95, F124 1.98, F130 1.99, F121 1.99, F135 1.99", "Li51": "F109 1.98, F119 1.99, F107 1.99, F110 1.99, F84 2.00, F124 2.00", "Li52": "F110 1.95, F129 1.99, F124 1.99, F122 1.99, F123 1.99", "Li53": "F109 1.95, F124 1.99, F126 1.99, F121 1.99, F123 1.99", "Li74": "F119 1.95, F135 1.98, F124 1.99, F133 1.99, F122 1.99", "F124": "Li46 1.98, Li53 1.99, Li52 1.99, Li74 1.99, Li51 2.00"}, "bader_charges_e": {"Li46": 0.92, "Li51": 0.91, "Li52": 0.92, "Li53": 0.92, "Li74": 0.92, "F124": -0.91}, "gap_eV": {"r²SCAN+rVV10": 7.77, "HSE06-D3(BJ)": 8.75}, "band_edges_from_the_vacuum_eV": {"r²SCAN+rVV10": {"highest_filled": -8.18, "lowest_empty": -0.41}, "HSE06-D3(BJ)": {"highest_filled": -9.27, "lowest_empty": -0.53}}, "dipole_e_Å": -0.02}, {"state": "the arriving gas", "is": "a molecule of AlCH₃Cl₂", "lengths_Å": {"Al151–Cl152": 2.09}, "bonded_neighbours_Å": {"Al151": "C154 1.92, Cl153 2.09, Cl152 2.09", "Cl152": "Al151 2.09"}, "bader_charges_e": {"Al151": 2.39, "Cl152": -0.83}, "homo_lumo_gap_eV": {"r²SCAN+rVV10": 6.51, "HSE06-D3(BJ)": 7.2}}, {"state": "the path's start", "is": "a minimum", "energy_eV": -1.67, "lengths_Å": {"Cl152–Li52": 3.93, "Al151–F124": 1.8, "Al151–Cl152": 2.15, "F124–Li46": 2.22, "F124–Li51": 2.69, "F124–Li52": 2.2, "F124–Li53": 2.23, "F124–Li74": 2.18}, "bonded_neighbours_Å": {"Li46": "F130 1.87, F121 2.00, F135 2.00, F107 2.05, F124 2.22, Cl153 2.60", "Li51": "F84 1.88, F109 1.95, F107 1.95, F119 1.97, F110 1.97", "Li52": "F129 1.88, F110 1.94, F123 1.96, F122 1.97, F124 2.20", "Li53": "F126 1.87, F121 2.00, F123 2.00, F109 2.06, F124 2.23, Cl152 2.61", "Li74": "F133 1.88, F119 1.94, F135 1.97, F122 1.98, F124 2.18", "F124": "Al151 1.80, Li74 2.18, Li52 2.20, Li46 2.22, Li53 2.23", "Al151": "F124 1.80, C154 1.94, Cl153 2.15, Cl152 2.15", "Cl152": "Al151 2.15, Li53 2.61"}, "bader_charges_e": {"Li46": 0.91, "Li51": 0.91, "Li52": 0.91, "Li53": 0.91, "Li74": 0.91, "F124": -0.94, "Al151": 2.47, "Cl152": -0.85, "sum over the atoms from the gas": 0.0}, "gap_eV": {"r²SCAN+rVV10": 6.04, "HSE06-D3(BJ)": 6.55}, "dipole_e_Å": -0.64, "other_bonds_since_the_reactants": "Li46–Cl153 and Li53–Cl152 formed"}, {"state": "the saddle", "is": "a saddle", "energy_eV": -0.7, "lengths_Å": {"Cl152–Li52": 2.42, "Al151–F124": 1.81, "Al151–Cl152": 2.57, "F124–Li46": 1.84, "F124–Li51": 2.68, "F124–Li52": 3.19, "F124–Li53": 3.23, "F124–Li74": 1.81}, "angles_deg": {"Al151–Cl152–Li52": 107, "F124–Li52–Cl152": 57, "Cl152–Al151–F124": 76, "Li46–F124–Al151": 100, "Li51–F124–Al151": 167, "Li52–F124–Al151": 103, "Li53–F124–Al151": 104, "Li74–F124–Al151": 100}, "imaginary_wavenumber_per_cm": 48, "bonded_neighbours_Å": {"Li46": "F121 1.80, F130 1.81, F124 1.84, F107 1.99, Cl153 2.82", "Li51": "F84 1.90, F109 1.94, F110 1.95, F107 1.97, F119 2.00", "Li52": "F129 1.87, F123 2.01, F122 2.07, F110 2.25, Cl152 2.42", "Li53": "F126 1.89, F123 2.00, F121 2.06, F109 2.32, Cl152 2.46", "Li74": "F122 1.79, F133 1.81, F124 1.81, F119 1.88", "F124": "Li74 1.81, Li46 1.84, Al151 1.81", "Al151": "F124 1.81, F135 1.83, C154 1.95, Cl153 2.16, Cl152 2.57", "Cl152": "Li52 2.42, Li53 2.46, Al151 2.57"}, "bader_charges_e": {"Li46": 0.9, "Li51": 0.91, "Li52": 0.91, "Li53": 0.92, "Li74": 0.9, "F124": -0.93, "Al151": 2.49, "Cl152": -0.87}, "gap_eV": {"r²SCAN+rVV10": 5.28, "HSE06-D3(BJ)": 5.78}, "dipole_e_Å": -0.95, "other_bonds_since_the_reactants": "Li46–Cl153 and F135–Al151 formed, and Li46–F135, Li73–F135 and Li74–F135 parted"}, {"state": "the path's end", "is": "a minimum", "energy_eV": -1.64, "lengths_Å": {"Cl152–Li52": 2.34, "Al151–F124": 1.8, "Al151–Cl152": 3.69, "F124–Li46": 2.35, "F124–Li51": 3.98, "F124–Li52": 4.79, "F124–Li53": 4.79, "F124–Li74": 2.36}, "bonded_neighbours_Å": {"Li46": "F130 1.85, F121 1.88, F107 1.98, F124 2.35, Cl152 2.33", "Li51": "F84 1.94, F109 1.96, F110 1.96, F107 1.97, F119 1.97", "Li52": "F129 1.85, F110 1.98, F123 2.01, F122 2.08, Cl152 2.34", "Li53": "F126 1.85, F109 1.98, F123 2.00, F121 2.09, Cl152 2.33", "Li74": "F133 1.85, F122 1.88, F119 1.97, F124 2.36, Cl152 2.34", "F124": "Al151 1.80, Li65 2.11, Li71 2.17, Li46 2.35, Li74 2.36", "Al151": "F135 1.70, F124 1.80, C154 1.93, Cl153 2.16", "Cl152": "Li46 2.33, Li53 2.33, Li52 2.34, Li74 2.34"}, "bader_charges_e": {"Li46": 0.91, "Li51": 0.91, "Li52": 0.91, "Li53": 0.91, "Li74": 0.91, "F124": -0.94, "Al151": 2.5, "Cl152": -0.87}, "gap_eV": {"r²SCAN+rVV10": 5.72, "HSE06-D3(BJ)": 6.27}, "dipole_e_Å": -0.76, "other_bonds_since_the_reactants": "Li46–Cl152, Li53–Cl152, Li65–F124, Li65–Cl153, Li71–F124, Li74–Cl152 and F135–Al151 formed, and Li46–F135, Li65–F135, Li73–F135 and Li74–F135 parted"}, {"state": "the surface after the step", "is": "a minimum", "lengths_Å": {"Cl152–Li52": 2.37}, "bonded_neighbours_Å": {"Li46": "F130 1.88, F107 2.00, F121 2.04, F135 2.05, Cl152 2.37", "Li51": "F84 1.91, F107 1.96, F110 1.96, F109 1.97, F119 1.97", "Li52": "F129 1.87, F110 1.99, F123 2.04, F122 2.04, Cl152 2.37", "Li53": "F126 1.88, F109 2.00, F123 2.03, F121 2.04, Cl152 2.37", "Li74": "F133 1.88, F119 2.00, F135 2.03, F122 2.04, Cl152 2.37", "Cl152": "Li52 2.37, Li46 2.37, Li53 2.37, Li74 2.37"}, "bader_charges_e": {"Li46": 0.91, "Li51": 0.91, "Li52": 0.91, "Li53": 0.91, "Li74": 0.91, "Cl152": -0.88}, "gap_eV": {"r²SCAN+rVV10": 6.58, "HSE06-D3(BJ)": 7.13}, "band_edges_from_the_vacuum_eV": {"r²SCAN+rVV10": {"highest_filled": -7.44, "lowest_empty": -0.85}, "HSE06-D3(BJ)": {"highest_filled": -8.1, "lowest_empty": -0.97}}, "dipole_e_Å": -0.3, "other_bonds_since_the_reactants": "Li46–Cl152, Li53–Cl152 and Li74–Cl152 formed"}, {"state": "the leaving gas", "is": "a molecule of AlCH₃ClF", "lengths_Å": {"Al151–F124": 1.64}, "bonded_neighbours_Å": {"F124": "Al151 1.64", "Al151": "F124 1.64, C154 1.92, Cl153 2.09"}, "bader_charges_e": {"F124": -0.89, "Al151": 2.44}, "homo_lumo_gap_eV": {"r²SCAN+rVV10": 6.89, "HSE06-D3(BJ)": 7.41}}]}, "structures": {"about": "Positions in Å of the reacting groups and the atoms that hold them, with the vacuum along +z. The minima and saddles are r²SCAN+rVV10's. The slab is periodic in its plane, so two bonded atoms may be printed a cell apart.", "the path's start": "Li46 9.36 3.67 14.06; Li51 7.50 4.75 11.86; Li52 5.68 5.86 13.94; Li53 6.38 2.93 14.07; Li65 11.94 4.43 13.96; Li71 11.26 7.16 13.94; Li74 8.58 6.58 13.94; F84 7.50 4.77 9.98; F107 9.17 3.77 12.02; F109 6.49 3.10 12.02; F110 5.83 5.78 12.01; F119 8.50 6.44 12.01; F121 8.17 2.06 13.98; F122 6.82 7.47 13.97; F123 4.78 4.12 13.94; F124 7.50 4.79 14.55; F126 5.42 1.32 13.94; F129 4.07 6.83 13.98; F130 10.95 2.70 13.94; F133 9.54 8.20 13.99; F135 10.21 5.47 13.95; Al151 7.55 4.62 16.34; Cl152 6.12 3.05 16.66; Cl153 9.53 3.84 16.65; C154 7.15 6.37 17.08; H155 7.18 6.35 18.17; H156 7.88 7.13 16.76; H157 6.16 6.73 16.79", "the saddle": "Li46 9.27 3.37 13.94; Li51 7.50 4.76 11.88; Li52 5.64 5.83 14.27; Li53 6.33 2.96 14.32; Li65 12.04 4.44 14.21; Li71 11.37 7.21 14.17; Li74 8.40 6.83 13.81; F84 7.50 4.77 9.98; F107 9.19 3.75 11.99; F109 6.50 3.10 12.01; F110 5.84 5.77 12.02; F119 8.52 6.48 11.96; F121 8.12 1.99 13.97; F122 6.76 7.53 13.96; F123 4.72 4.07 13.93; F124 8.74 5.11 14.23; F126 5.41 1.34 14.02; F129 4.08 6.83 14.00; F130 10.95 2.71 13.90; F133 9.56 8.21 13.96; F135 10.84 5.65 15.20; Al151 9.22 5.28 15.97; Cl152 6.73 4.64 16.07; Cl153 9.79 3.34 16.72; C154 8.88 6.96 16.90; H155 8.59 6.76 17.93; H156 9.74 7.63 16.91; H157 8.03 7.50 16.46", "the path's end": "Li46 9.26 3.50 14.04; Li51 7.50 4.77 11.95; Li52 5.63 5.85 13.99; Li53 6.35 2.94 13.99; Li65 12.07 4.35 14.08; Li71 11.39 7.33 14.13; Li74 8.45 6.72 14.03; F84 7.51 4.77 10.01; F107 9.20 3.79 12.08; F109 6.49 3.08 12.02; F110 5.82 5.79 12.02; F119 8.54 6.44 12.09; F121 8.19 1.94 13.95; F122 6.78 7.59 13.96; F123 4.70 4.07 13.94; F124 10.37 5.48 14.61; F126 5.42 1.34 13.97; F129 4.06 6.83 13.97; F130 10.92 2.70 13.97; F133 9.54 8.22 13.99; F135 11.48 7.29 16.05; Al151 10.73 5.80 16.34; Cl152 7.50 4.76 14.90; Cl153 12.22 4.27 16.67; C154 9.26 5.88 17.59; H155 8.77 4.91 17.73; H156 9.64 6.20 18.56; H157 8.49 6.59 17.29"}, "notes_on_the_results": {"doubts": ["DFT also converged a saddle 0.87 eV lower, on a proposed path that it didn't follow. That may belong to only a part of the step or lead to a poorer product, or the barrier may be that much lower."]}, "run_times": ["search for a molecule's low forms with the learned potential OrbMol-v2, 2 runs (7 atoms): 12 to 16 s each on 8 vCPUs (AMD EPYC).", "search for the step's paths with the learned potential PET-MAD and D3(BJ) (157 atoms): 8,850 s on 16 vCPUs (AMD EPYC).", "r²SCAN+rVV10 relaxation, with the learned potential PET-MAD choosing the steps, 8 runs (150 to 157 atoms): 24 to 186 s each on 16 vCPUs (AMD EPYC, Intel Xeon).", "r²SCAN+rVV10 single point, with a search for lower electronic states, 11 runs (150 to 157 atoms): 33 to 169 s each on 16 vCPUs (AMD EPYC, Intel Xeon, Intel Xeon 6975P-C).", "r²SCAN+rVV10 relaxation of a molecule in the DFT code, with the learned potential PET-MAD choosing the steps, 3 runs (7 atoms): 19 to 35 s each on 8 vCPUs (AMD EPYC, Intel Xeon).", "r²SCAN+rVV10 single point of a molecule in the DFT code, with a search for lower electronic states, 5 runs (7 atoms): 25 to 82 s each on 8 vCPUs (AMD EPYC, Intel Xeon).", "r²SCAN+rVV10 search for saddles and their ends in the DFT code, with the learned potential PET-MAD choosing the steps (157 atoms): 816 s on 16 vCPUs (Intel Xeon).", "rev-vdW-DF2 single point of a molecule in the DFT code, with a search for lower electronic states, 4 runs (7 atoms): 22 to 67 s each on 8 vCPUs (AMD EPYC, Intel Xeon).", "RPBE single point of a molecule in the DFT code, with a search for lower electronic states, 4 runs (7 atoms): 12 to 33 s each on 8 vCPUs (AMD EPYC).", "HSE06-D3(BJ) single point of a molecule in the DFT code, with a search for lower electronic states, 4 runs (7 atoms): 24 to 79 s each on 8 vCPUs (AMD EPYC).", "ωB97M-V single point of a molecule in the DFT code, with a search for lower electronic states, 2 runs (7 atoms): 51 to 87 s each on 8 vCPUs (AMD EPYC, Intel Xeon).", "rev-vdW-DF2 single point, with a search for lower electronic states, 3 runs (150 atoms): 28 to 60 s each on 16 vCPUs (AMD EPYC).", "RPBE single point, with a search for lower electronic states, 3 runs (150 atoms): 17 to 54 s each on 16 vCPUs (AMD EPYC, Intel Xeon).", "HSE06-D3(BJ) single point, with a search for lower electronic states (150 atoms): 15 s on one H100.", "ωB97M-V single point, with a search for lower electronic states (150 atoms): 19 s on one H100.", "rev-vdW-DF2 single points on 4 structures in the DFT code, with a search for lower electronic states (157 atoms): 354 s on 16 vCPUs (Intel Xeon).", "RPBE single points on 4 structures in the DFT code, with a search for lower electronic states (157 atoms): 208 s on 16 vCPUs (Intel Xeon).", "HSE06-D3(BJ) single points on 4 structures in the DFT code, with a search for lower electronic states (157 atoms): 55 s on one H100.", "ωB97M-V single points on 4 structures in the DFT code, with a search for lower electronic states (157 atoms): 92 s on one H100.", "r²SCAN+rVV10 force constants by finite differences in the DFT code, 5 runs (150 to 157 atoms): 272 to 790 s each on 16 vCPUs (Intel Xeon, Intel Xeon 6975P-C).", "r²SCAN+rVV10 force constants by finite differences in the DFT code, 2 runs (7 atoms): 107 to 155 s each on 8 vCPUs (Intel Xeon).", "search for bound states with the learned potential PET-MAD and D3(BJ) (157 atoms): 382 s on 16 vCPUs (AMD EPYC).", "HSE06-D3(BJ) single point, with a search for lower electronic states (150 atoms): 21 s on one H200.", "ωB97M-V single point, with a search for lower electronic states (150 atoms): 25 s on one H200.", "search for low forms with the learned potential PET-MAD and D3(BJ) (150 atoms): 1,852 s on 16 vCPUs (AMD EPYC).", "HSE06-D3(BJ) single point, with a search for lower electronic states (150 atoms): 218 s on 16 vCPUs (AMD EPYC).", "ωB97M-V single point, with a search for lower electronic states (150 atoms): 741 s on 16 vCPUs (AMD EPYC).", "r²SCAN+rVV10 relaxation of a molecule in the DFT code, with the learned potential OrbMol-v2 choosing the steps, 2 runs (7 atoms): 20 to 31 s each on 16 vCPUs (AMD EPYC).", "a run of the DFT code that needed more memory, 2 runs (7 atoms): 47 to 75 s each on 8 vCPUs (AMD EPYC).", "ωB97M-V single point of a molecule in the DFT code, with a search for lower electronic states, 2 runs (7 atoms): 16 to 18 s each on one H200."]}